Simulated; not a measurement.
{"film": "amorphous InGaZnO₄", "defect": "one added H", "method": "Plane-wave PAW DFT in VASP 6.6.1, with the potentials In_d, Ga_d_GW, Zn, O and H, at 450 eV, in a periodic amorphous cell of about 72 metal atoms, made self-consistent at the one k-point (¼, ¼, ¼). Each run begins with a rough one in PBEsol, which in a charged cell gives a BRMIX warning, as it starts from neutral atoms. Every run is a single point at a structure that r²SCAN relaxed in our DFT code, in a cell that a learned potential had quenched. A defect's structure is a minimum from a search about one site. It needn't be the lowest there, nor its charge the stable one. The cell has one defect for about 100 O, and a uniform background cancels any charge. Its O are matched to the perfect film's by the least movement, which also names any vacant site, and a distance from the defect is from the nearest of that site and its H. r²SCAN and LAK are meta-GGAs, and HSE06 is a screened hybrid. A shift is a core electron's binding energy, as XPS sees it, less its element's mean in the perfect cell. An initial-state shift has no hole, and is that of the depth of r²SCAN's 1s level, for the metals too. A shift with the hole comes from the cost in total energy of taking an electron from one atom's O 1s, In 3d, Ga 2p or Zn 2p shell and out of the cell, while the valence electrons relax, without spin, and the atoms and the other core electrons are held. That cost less the 1s level's depth is set against its mean over eight O, or two atoms of that metal, drawn at random from the perfect cell, and the difference is added to the initial-state shift. A defect's cell is aligned with the perfect one on the levels of the half of the atoms that lie furthest from the defect. The atoms described are any hydroxyl's O, the nearest metal to any H on metal and, where electrons are trapped, the nearby metal or pair of metals whose spheres gain most s electrons in r²SCAN. Beside an H, those must also match the metals that hold the electrons in our DFT code. If that leaves no O or no metal, the most changed one is added, which is that within 4 Å whose 1s level the defect moves most, up or down. In, Ga and Zn count as bonded to O within 2.65, 2.35 and 2.5 Å, and to H within 2.45, 2.2 and 2.25, and H to O within 1.3.", "film's_making": "The film is modelled by 8 cubic, periodic and stoichiometric cells of 168 atoms, with no surface and no hydrogen of their own. A learned potential cooled each from a melt, at 10 K/ps from 1,900 to 700 K, at no pressure. r²SCAN relaxed the cells to zero pressure, though a cube keeps a shear stress of about 1 GPa, and aged them: it put a vacancy (neutral, and +2) or a proton at each O, or a hydride beside each metal atom, relaxed, undid that and relaxed again, and kept any form that was over 0.04 eV lower with no O–O or metal–metal bond. A wider search can still find lower ones. A sputtered or ALD film isn't made so, and its structure may differ.", "known_errors": "An initial-state shift can have the wrong sign beside a defect: in our first 450 or so defects, r²SCAN's hole added 0.4 to 1.0 eV at a hydroxyl, and took 0.3 to 1.0 eV from a metal with trapped electrons, 0.2 ± 0.1 from a hydride's metal and 0.1 ± 0.2 from an O beside a vacancy. Beside a charged defect that was alone, with no free carriers, the shifts would be roughly 0.2 eV higher for each positive charge and lower for each negative one, which can be 100% of them, and that isn't added. The few drawn atoms leave the zero of the shifts with a hole unsure by about 0.04 eV, or 8% of a shift of 0.5 eV. In five defects' cells, a cutoff of 600 eV or four k-points moved r²SCAN's shifts by at most 0.01 eV, or 2% of their mean size. Between gases, such shifts were within about 5% of those of PySCF with all electrons, though each metal had only two or three gases. No larger cell was tried, and no second code has repeated a film.", "lab_check": "Against hydroxyls' measured O 1s shifts in eight crystalline hydroxides and oxyhydroxides, r²SCAN's were 14% (0.16 eV) off on average, mostly too small, which passes our bar of 25%. LAK's and HSE06's were 12% off. In amorphous InGaZnO₄, ZnGa₂O₄ and ZnAl₂O₄, seven separations of O 1s from a metal's line, less the same in that metal's own oxide, were 92% (0.23 eV) off in r²SCAN, which misses that bar, though the sources themselves scatter by 0.1 to 0.3 eV. The shifts of metal–metal bonds in GaSe and InSe had the right sign and were 33% too small, but are too few for a test. No shift at a vacancy or a hydride was checked.", "series": "XPS shifts: added H atoms in amorphous InGaZnO₄", "cell": {"name": "cell 1, site 98", "atoms_with_no_defect": "In24 Ga24 Zn24 O96", "side_Å": 12.93, "film's_density_g/cm³": 5.84}, "charge": "+1", "hydrogen_is": "a hydroxyl", "atoms_within_4_Å_of_the_defect_or_described_below,_by_their_numbers_in_this_cell,_xyz_in_Å": "H 168: 0.00 0.00 0.00; O 96: -0.84 0.50 -0.07; O 83: 1.51 -1.22 -0.33; Zn 69: 0.47 -0.82 -2.12; In 4: -0.43 2.01 1.38; In 8: -2.37 -1.01 -0.40; O 77: -0.82 -2.06 -1.63; Ga 33: 2.11 -1.19 1.40; O 152: 2.11 0.57 1.89; O 158: -1.36 -2.33 1.05; Zn 68: 0.20 -2.95 -0.11; O 125: 1.18 2.72 0.25; O 93: -0.77 0.55 2.88; O 109: 0.24 0.91 -2.94; O 149: 1.03 -2.16 2.52; O 145: -2.79 0.27 -2.06; In 16: -1.00 -1.63 3.08; In 15: -1.58 1.89 -2.68; In 10: 3.05 1.92 0.53; Zn 58: 3.34 -0.92 -1.46; O 91: 2.23 -0.86 -3.07", "atoms": [{"line": "O 1s of atom 96", "is": "a hydroxyl's O", "neighbours_(and_how_many_O_each_metal_has)": "In at 2.13 Å (5 O), In at 2.19 Å (6 O); H at 0.979 Å", "from_the_defect_Å": 0.98, "in_the_perfect_film": "Zn at 2.06 Å (4 O), In at 2.08 Å (5 O), In at 2.16 Å (6 O), In at 2.41 Å (6 O)", "moved_from_there_Å": 0.44, "initial-state_shift_in_r²SCAN_eV": 0.34, "of_which_the_change_from_the_perfect_film_eV": 0.83, "shift_with_the_hole_eV": {"r²SCAN": 0.96, "LAK": 1.12, "HSE06": 0.97}}, {"line": "Zn 2p of atom 69", "is": "the most changed metal within 4 Å", "neighbours": "O at 1.85, 1.93, 2.00 and 2.11 Å; nearest metal Ga at 2.74 Å", "from_the_defect_Å": 2.32, "in_the_perfect_film": "O at 1.93, 1.95, 1.97 and 2.06 Å; nearest metal Ga at 2.89 Å", "moved_from_there_Å": 0.83, "initial-state_shift_in_r²SCAN_eV": 0.19, "of_which_the_change_from_the_perfect_film_eV": 0.47, "shift_with_the_hole_eV": {"r²SCAN": 0.17, "LAK": 0.13, "HSE06": 0.13}}], "other_atoms_within_4_Å": {"columns": "the atom (and its neighbours), its distance from the defect in Å, its initial-state shift in r²SCAN, and the change in that from the perfect film, in eV", "rows": ["O 83 (GaZn3) 1.97 -0.19 -0.02", "In 4 (5 O) 2.48 -0.06 0.17", "In 8 (6 O) 2.61 -0.48 0.11", "O 77 (In2Zn2) 2.75 -0.06 0.40", "Ga 33 (4 O) 2.80 -0.06 0.07", "O 152 (In2Ga) 2.89 0.14 0.04", "O 158 (In3Zn) 2.89 -0.17 0.10", "Zn 68 (5 O) 2.96 0.06 0.12", "O 125 (In2Zn) 2.97 -0.23 0.05", "O 93 (In2Ga) 3.03 -0.23 0.00", "O 109 (InGaZn) 3.09 -0.07 0.26", "O 149 (InGaZn) 3.48 0.03 0.04", "O 145 (In2Zn2) 3.48 -0.25 0.14", "In 16 (6 O) 3.63 0.22 0.06", "In 15 (5 O, was 6 O) 3.64 -0.28 -0.01", "In 10 (5 O) 3.64 0.11 -0.01", "Zn 58 (5 O, was 4 O) 3.76 0.14 0.21", "O 91 (InGaZn2, was InGaZn) 3.89 0.38 0.62"]}, "initial-state_shifts_in_r²SCAN_of_the_cell's_95_O_other_than_a_hydroxyl's": {"mean_change_from_the_perfect_film_of_the_10_within_4_Å_eV": 0.16, "greatest_eV": {"here": 0.89, "at_the_same_sites_in_the_perfect_film": 0.9}, "number_over_+0.8_eV": {"here": 2, "at_the_same_sites_in_the_perfect_film": 1}}, "rough_addition_to_the_shifts_beside_the_defect_if_it_were_alone,_with_no_background_or_free_carriers,_as_a_point_charge_in_the_film's_calculated_static_permittivity_eV": 0.2, "mean_seconds_for_one_hole_on_16_vCPUs,_with_the_last_two_starting_from_r²SCAN's_orbitals": {"the start in PBEsol": 336, "r²SCAN": 396, "LAK": 388, "HSE06": 2334}, "run_times": ["r²SCAN ground state, with core levels and field gradients, in VASP, 2 runs (168 to 169 atoms): 577 to 1,144 s each on 16 vCPUs (AMD EPYC).", "single points with a core hole in r²SCAN, then LAK, then HSE06, in VASP, 2 runs (169 atoms): 3,421 to 3,494 s each on 16 vCPUs (Intel Xeon).", "LAK ground state, with core levels and field gradients, in VASP (169 atoms): 791 s on 16 vCPUs (AMD EPYC).", "HSE06 ground state, with core levels and field gradients, in VASP (169 atoms): 3,999 s on 16 vCPUs (AMD EPYC)."]}